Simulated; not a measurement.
{"title": "Selective deposition: RuCpEt(CO)₂ [dicarbonyl(cyclopentadienyl)(ethyl)ruthenium] on a layer of the inhibitor AcOH [acetic acid] on amorphous SiO₂ with 4.1 OH per nm²", "layer": {"each_molecule_binds_by": "AcOH + OH* → C₂H₃O₂* + H₂O", "molecules_in_the_full_cell": 5, "molecules_per_nm2": 3.4, "note": "The layer is taken as given here, whether or not it would form and last at a process's temperature."}, "notation": "A star marks what is bound to the surface, and an inhibitor's group is written as its formula in square brackets.", "series": [{"series": "Selective deposition: RuCpEt(CO)₂ [dicarbonyl(cyclopentadienyl)(ethyl)ruthenium] on a layer of AcOH [acetic acid] on each surface", "what_changes": "the surface"}, {"series": "Selective deposition: each precursor on a layer of AcOH [acetic acid] on amorphous SiO₂ with 4.1 OH per nm²", "what_changes": "the precursor"}, {"series": "Selective deposition: RuCpEt(CO)₂ [dicarbonyl(cyclopentadienyl)(ethyl)ruthenium] on a layer of each inhibitor on amorphous SiO₂ with 4.1 OH per nm²", "what_changes": "the inhibitor"}], "method": {"slab": "The slab was cut from a glass that the learned potential PET-MAD-S 1.6 quenched from the melt, and that r²SCAN+rVV10 relaxed to zero stress. Its lower part is held, and the cut bonds there are capped with H or OH. That potential chose which silanols to condense, and annealed the top, and r²SCAN+rVV10 then chose among several forms. Learned potentials proposed the layer's packing. For this record DFT relaxed all but the 34 held atoms of the slab's 126 (Si₂₉C₁₀H₂₂O₆₅), in a periodic cell of 12.05 by 12.04 Å at 91° (1.45 nm²) that is 30 Å high. Those atoms and that height are the full layer's.", "dft": "Plane-wave PAW DFT, with a cutoff of 540 eV (around which the plane waves fade out), the Γ point alone, Gaussian smearing of 0.01 eV and a dipole correction. Each gas is one molecule in a box, at the same cutoff. Structures were converged on r²SCAN+rVV10's own forces, to 0.05 eV/Å, or at worst 0.1, unless a doubt says otherwise, by our optimiser, in which a learned potential only chooses the next point. Each energy is then a single point with a search for lower electronic states, magnetic ones included. The values in HSE06-D3(BJ), optB88-vdW, rev-vdW-DF2 and ωB97M-V are such single points on r²SCAN+rVV10's structures, and not those methods' own minima or saddles.", "search": "The structures were proposed by the potential PET-MAD (PET-MAD-S 1.6, learned from r²SCAN without spin), with D3(BJ) added. For binding, the whole precursor was dropped on the layer from up to 32 starts, and the lowest were briefly annealed with the layer. A reaction's own start counts as bound too, unless the potential's way in to it has a hump that would hinder it. A lower start behind such a hump is noted, or listed as a reaction if it binds by over 1.8 eV. Each search's energies count from the lowest, in DFT, of a few forms of the layer alone, among them any lower one that it had itself made. These reactions were searched, unless a note says otherwise: the sort that is fastest on the clean face and up to two others, at the roomiest places that the layer leaves, and the likeliest of a few sorts of attack on the inhibitor. For each, the precursor was lowered into the layer from up to 32 starts, held with its bonds half made, and annealed. The lowest structures were climbed to saddles, or scanned along those bonds. Where the top was low, the precursor was also drawn back out by stages, to look for a higher point on its way in. DFT then converged the best path's top and its products, but didn't follow the path between them. A saddle has a negative curvature in DFT along the reacting bonds, and may have soft unstable motions besides. Where none was reached, the top is a structure that springs held, without the springs' energy, which can lie above or below the true saddle. Where the way in has a top too, the values are for the one whose free energy at 500 K is estimated to be higher, and each rate takes whichever is higher by its own method and temperature. A second learned potential also annealed some of the best structures, and its structure is used where DFT found that clearly lower. Where that had lowered a saddle much, its products were also relaxed from there, and are given if they're clearly lower. A lower pose or path, or another reaction altogether, may exist.", "states": "All of these are r²SCAN+rVV10's, unless a key names another method. An atom's number is its place in the cell, and a bonded neighbour is any atom within about 1.3 times the sum of the covalent radii, which at a saddle can be a mere contact. Energies count from the surface before the step, with any arriving gas far away. A slab's gap and edges are those of the whole thin slab at its k-points, surface states and underside included, so they aren't the material's own. The dipole is the whole cell's, and is positive where its positive end is on top. The room above a site is the mean distance to the inhibitors' nearest heavy atom from points 1.5, 3 and 4.5 Å above it, each counted up to 6 Å. Positions are those of the precursor and the atoms that hold it, with the vacuum along +z.", "rates": "Rates are by transition-state theory, from each named method's energies on r²SCAN+rVV10's structures, with a value for each temperature. The spread is the range of the methods' logarithms. rev-vdW-DF2 and optB88-vdW are close kin, so their agreement shows little. Gases are ideal, with their translation, rigid rotation, symmetry number and spin. Calculated vibrations are r²SCAN+rVV10's harmonic ones, of the whole molecule and of the surface's light atoms that it engages. A small imaginary one counts as real, and any under 50 cm⁻¹ is raised to that. Estimated vibrations come from a rule of ours, which turns a gas's rigid motions into soft vibrations and is fitted to calculated ones, so their prefactors are only typical ones. On 919 calculated states, most of them outside that fit, it misses the free energy's thermal part by 12% on average (about 13-fold in a rate at 280 °C), and by far more with bulky ligands, so it's shifted to match a like calculated state where there is one. For a bulky precursor that is bonded or reacting on an insulator's layer, that shift instead comes from fits of ours to how tightly its structure is held, made on about 4,000 calculated states. With each face left out in turn, they miss those states' thermal part by 5% on average (about threefold in a rate at 250 °C). They're less sure in the most crowded states, and at a top that is no saddle. Every site is taken to cover 0.2 nm², to match the calculated one, to ignore its neighbours and to trap each molecule that strikes it while it's empty. Desorption follows from that by detailed balance. “At once” marks a constant over kT/h, about 10¹³ s⁻¹, where this theory fails and no spread is given. A reaction's rate is how fast an unreacted site is converted for good, if that were its only reaction. A product can fall back until its by-product leaves, or until a further step uses it up, which is assumed to take a second. Only the time that a site spends unreacted is counted, so a rate can exceed that step's. The rate includes the wait for a molecule, so it can't exceed the collisions, and methods that all reach that limit may still differ on the barrier. Tunnelling, other conformers and a weakly bound molecule's free gliding are left out, so the spread isn't the whole error. These are single steps on an ideal face, and not rates of growth."}, "known_errors": ["This method's transition states missed our check against measurements: r²SCAN+rVV10 put 18 of 19, mostly of small molecules on silicon and metals, lower against the gas than experiments do, and was off by 0.38 eV on average (76% of their mean size, or 3.7 decades in a rate at 250 °C), and rev-vdW-DF2 by 0.30 eV (59%). A second check judged r²SCAN+rVV10's mean errors by pass marks that we fixed beforehand. Its measurements are mostly of small molecules, and its desorptions mostly of weakly bound ones, near 200 K. The 55 free-energy barriers to desorption from metals were 22% off, mostly too high, which passes, but is no better than guessing one value for all (rev-vdW-DF2 was 30% off, mostly too low, and misses). Without Au and Ag r²SCAN+rVV10's error is 32%, which would miss. The 31 on bare oxides and graphite were 18% off, which passes (rev-vdW-DF2 was 29% off, and misses). The 20 prefactors of desorption were 1.5 decades off, mostly too high, which only just passes, but is no better than guessing one value for all. The 16 free-energy barriers to a first reaction on metals were 26% off, mostly too low, which misses (rev-vdW-DF2 was 26% off, mostly too low, and misses). The 14 free-energy barriers to a layer's decomposition on metals were 51% off, mostly too high, which misses, and is no better than guessing one value for all (rev-vdW-DF2 was 50% off, and misses). The worst was four times too high, in a perfect layer that left its fragments no free site, and 3 more layers gave no value. The 10 chances that a precursor reacts at a collision were 4.2 decades off, too high in 8, which misses, and is no better than guessing one value for all (rev-vdW-DF2 was 4.0 decades off, too high in 8, and misses). About half of those references are our estimates from the dose that saturates a face, whereas the calculation is for its best site. The 12 chances that H₂ or CH₄ reacts at a collision with a metal were 1.6 decades off, too high in 12, which passes (rev-vdW-DF2 was 1.0 decades off, too high in 10, and passes). The 43 full layers' densities were 27% off, which misses. On metals the outcome was right for 42 of 43 molecules that react on heating, and 18 of 27 that leave whole, which misses. Another 5 of its slowest cases hadn't ended. No rate was checked for a precursor of Mo, Ru or Hf, on a native oxide, or for any precursor on a layer.", "The layer is one packing in a small periodic cell, on an ideal slab, and a missing molecule repeats in every cell. A real layer has a range of gaps, and boundaries and dirt, and can spread aside to make room. A co-reactant can also change it, as by hydrolysing a silane's remaining ligands. So these numbers don't say whether a real film grows. No barrier in a layer has been checked against a measurement.", "Forty cases on layers were searched again, from another seed and with twice the effort. In r²SCAN+rVV10, 76 bound states moved by 0.06 eV on average (5% of the binding), and three were lower by 0.2 to 0.9 eV. 126 reactions' tops moved by 0.15 eV (13% of their mean distance from the gas's level): 12 were lower by 0.2 to 1.3 eV, and 14 higher by 0.2 to 1.0. So the fastest rate at 250 °C moved over a hundredfold on 17 of 75 faces. Both searches share their potentials and their rules for sites, and can miss the same path.", "Outside the rates, energies are electronic ones, extrapolated to no smearing, with no zero-point, thermal or entropy terms and no spin–orbit coupling. They hold for this slab and coverage, and the slab's size wasn't varied for this case.", "These are calculated steps on ideal slabs, and no forecast of whether or where a film grows, even where the methods agree. A rule that we built on such steps called 22 of 50 published cases of selective deposition rightly (44%), where always saying “no selectivity” gets 25.", "The SiO₂ slab isn't in its lowest form. The values here count from the slab as it was prepared, unless they say otherwise."], "doubts": ["This is one patch of 1.5 nm² of one glass, whose sites differ from each other and from other patches'. It has strained small rings, and hollows about 5 Å deep."], "on_the_full_layer": {"doubts": ["Some of these results are doubtful; see the notes after them."], "the_layer_alone": {"room_above_the_roomiest_site_Å": 3.6, "gap_eV": {"r²SCAN+rVV10": 5.3, "HSE06-D3(BJ)": 6.63}, "band_edges_from_the_vacuum_eV": {"r²SCAN+rVV10": {"highest_filled": -6.75, "lowest_empty": -1.45}, "HSE06-D3(BJ)": {"highest_filled": -7.69, "lowest_empty": -1.06}}, "dipole_e_Å": -0.03}, "binding": {"value": {"quantity": "adsorption energy of the whole precursor, which is negative where it binds", "eV": {"r²SCAN+rVV10": -0.73, "HSE06-D3(BJ)": -0.75, "optB88-vdW": -0.95, "rev-vdW-DF2": -0.65, "ωB97M-V": -0.79}, "agreement": "The slab's 5 methods with dispersion agree on the sign, and span 0.30 eV, or 41% of r²SCAN+rVV10's value."}, "held_by": "no bond or hydrogen bond, going by distances", "shortest_distances_Å": {"its H to an inhibitor's O": 2.45}, "height_of_its_Ru_above_the_undisturbed_layer's_highest_heavy_atom_Å": 0.8, "bader_charge_of_the_bound_molecule_e": 0.0}, "reactions": [{"sort": "exchange of its Et with the face's O–H", "equation": "O–H* + RuCpEt(CO)₂ → O–Ru(C₅H₅)(CO)₂* + C₂H₆", "outcome": "DFT converged a saddle.", "doubts": ["Its way in between the inhibitors wasn't followed all the way from the gas, and may have a higher point.", "Some of these results are doubtful; see the notes after them."], "values": [{"quantity": "energy of the saddle, from the layer and the gas apart", "eV": {"r²SCAN+rVV10": 2.54, "HSE06-D3(BJ)": 2.8, "optB88-vdW": 2.27, "rev-vdW-DF2": 2.68, "ωB97M-V": 2.68}, "agreement": "The slab's 5 methods with dispersion agree on the sign, and span 0.53 eV, or 21% of r²SCAN+rVV10's value."}, {"quantity": "barrier, from the bound precursor to the saddle", "eV": {"r²SCAN+rVV10": 3.28, "HSE06-D3(BJ)": 3.56, "optB88-vdW": 3.22, "rev-vdW-DF2": 3.33, "ωB97M-V": 3.47}, "agreement": "The slab's 5 methods with dispersion span 0.34 eV, or 10% of r²SCAN+rVV10's value."}, {"quantity": "that top less the same reaction's on the clean face, each from its own reactants apart, in its own cell and at its own best site, which needn't be the same one", "eV": {"r²SCAN+rVV10": 2.43, "HSE06-D3(BJ)": 2.74, "optB88-vdW": 2.43, "rev-vdW-DF2": 2.54, "ωB97M-V": 2.62}, "agreement": "The slab's 5 methods with dispersion agree on the sign, and span 0.31 eV, or 13% of r²SCAN+rVV10's value."}, {"quantity": "reaction energy with all the products on the surface, from the layer and the gas apart", "eV": {"r²SCAN+rVV10": 0.55, "HSE06-D3(BJ)": 0.73, "optB88-vdW": 0.19, "rev-vdW-DF2": 0.67, "ωB97M-V": 0.63}, "agreement": "The slab's 5 methods with dispersion agree on the sign, and span 0.54 eV, or 98% of r²SCAN+rVV10's value."}, {"quantity": "reaction energy with its last product in the gas, from the layer and the gas apart", "eV": {"r²SCAN+rVV10": 0.73, "HSE06-D3(BJ)": 0.94, "optB88-vdW": 0.54, "rev-vdW-DF2": 0.9, "ωB97M-V": 0.83}, "agreement": "The slab's 5 methods with dispersion agree on the sign, and span 0.40 eV, or 55% of r²SCAN+rVV10's value."}], "notes": ["HSE06-D3(BJ)'s values are less sure, since the program warned of the reaction's top and the surface without what leaves (dispersion reference change)."], "states": [{"state": "the reaction's top", "energy_eV": 2.54, "lengths_Å": {"H91–C139": 1.51, "Ru127–O90": 2.25, "O90–H91": 1.18, "Ru127–C139": 2.31}, "height_of_its_Ru_above_the_undisturbed_layer's_highest_heavy_atom_Å": -1.0, "bonded_neighbours_Å": {"O90": "H91 1.18, Si72 1.60, Ru127 2.25", "H91": "O90 1.18, Ru127 1.94", "Ru127": "C145 1.80, C147 1.87, C128 2.16, C139 2.31, H91 1.94, O90 2.25, O108 2.35", "C139": "H144 1.09, H143 1.10, C138 1.53, Ru127 2.31"}, "bader_charges_e": {"O90": -1.46, "H91": 0.48, "Ru127": 1.02, "C139": -0.36}, "gap_eV": {"r²SCAN+rVV10": 2.46, "HSE06-D3(BJ)": 3.33}, "dipole_e_Å": -0.58}, {"state": "the products on the surface", "energy_eV": 0.55, "lengths_Å": {"H91–C139": 1.09, "Ru127–O90": 2.12, "O90–H91": 7.57, "Ru127–C139": 7.31}, "height_of_its_Ru_above_the_undisturbed_layer's_highest_heavy_atom_Å": -1.1, "bonded_neighbours_Å": {"O90": "Si72 1.57, Ru127 2.12", "H91": "C139 1.09", "Ru127": "C145 1.81, C147 1.81, C129 2.20, O90 2.12, O109 2.20, O108 2.27", "C139": "H91 1.09, H143 1.09, H144 1.09, C138 1.52"}, "bader_charges_e": {"O90": -1.5, "H91": 0.01, "Ru127": 1.16, "C139": 0.06}, "gap_eV": {"r²SCAN+rVV10": 2.39, "HSE06-D3(BJ)": 3.29}, "dipole_e_Å": -0.49}, {"state": "the surface without what leaves", "energy_eV": 0.73, "lengths_Å": {"Ru127–O90": 2.12}, "height_of_its_Ru_above_the_undisturbed_layer's_highest_heavy_atom_Å": -1.2, "bonded_neighbours_Å": {"O90": "Si72 1.57, Ru127 2.12", "Ru127": "C145 1.80, C147 1.82, C128 2.17, O90 2.12, O109 2.21, O108 2.33"}, "bader_charges_e": {"O90": -1.5, "Ru127": 1.15}, "gap_eV": {"r²SCAN+rVV10": 2.27, "HSE06-D3(BJ)": 3.14}, "dipole_e_Å": -0.35}], "notes_on_the_results": {"doubts": ["Its saddle wasn't followed down to the reactants and the products."]}}, {"sort": "exchange of its C₅H₅ with the face's O–H", "equation": "O–H* + RuCpEt(CO)₂ → O–RuEt(CO)₂* + CpH", "outcome": "DFT converged a saddle, which in the learned potential leads from the whole precursor to the products. On the way in between the inhibitors, the potential found no hump that lay above both its own top of the reaction and a level 1.1 eV under the gas.", "values": [{"quantity": "energy of the saddle, from the layer and the gas apart", "eV": {"r²SCAN+rVV10": 1.71, "HSE06-D3(BJ)": 1.94, "optB88-vdW": 1.52, "rev-vdW-DF2": 1.89, "ωB97M-V": 1.94}, "agreement": "The slab's 5 methods with dispersion agree on the sign, and span 0.42 eV, or 25% of r²SCAN+rVV10's value."}, {"quantity": "barrier, from the bound precursor to the saddle", "eV": {"r²SCAN+rVV10": 2.44, "HSE06-D3(BJ)": 2.7, "optB88-vdW": 2.47, "rev-vdW-DF2": 2.54, "ωB97M-V": 2.73}, "agreement": "The slab's 5 methods with dispersion span 0.29 eV, or 12% of r²SCAN+rVV10's value."}, {"quantity": "that top less the same reaction's on the clean face, each from its own reactants apart, in its own cell and at its own best site, which needn't be the same one", "eV": {"r²SCAN+rVV10": 1.21, "HSE06-D3(BJ)": 1.47, "optB88-vdW": 1.39, "rev-vdW-DF2": 1.45, "ωB97M-V": 1.36}, "agreement": "The slab's 5 methods with dispersion agree on the sign, and span 0.26 eV, or 21% of r²SCAN+rVV10's value."}, {"quantity": "reaction energy with all the products on the surface, from the layer and the gas apart", "eV": {"r²SCAN+rVV10": 0.65, "HSE06-D3(BJ)": 0.96, "optB88-vdW": 0.44, "rev-vdW-DF2": 0.89, "ωB97M-V": 0.67}, "agreement": "The slab's 5 methods with dispersion agree on the sign, and span 0.52 eV, or 80% of r²SCAN+rVV10's value."}, {"quantity": "reaction energy with its last product in the gas, from the layer and the gas apart", "eV": {"r²SCAN+rVV10": 0.89, "HSE06-D3(BJ)": 1.0, "optB88-vdW": 0.68, "rev-vdW-DF2": 1.0, "ωB97M-V": 1.02}, "agreement": "The slab's 5 methods with dispersion agree on the sign, and span 0.34 eV, or 38% of r²SCAN+rVV10's value."}], "notes": ["HSE06-D3(BJ)'s values are less sure, since the program warned of the reaction's top, the products on the surface and the surface without what leaves (dispersion reference change)."], "states": [{"state": "the reaction's top", "energy_eV": 1.71, "lengths_Å": {"H91–C130": 1.39, "Ru127–O90": 2.52, "O90–H91": 1.26, "Ru127–C128": 2.49, "Ru127–C129": 2.54, "Ru127–C130": 3.19, "Ru127–C131": 3.56, "Ru127–C132": 3.2}, "height_of_its_Ru_above_the_undisturbed_layer's_highest_heavy_atom_Å": -0.2, "bonded_neighbours_Å": {"O90": "Si72 1.59", "H91": "C130 1.39", "Ru127": "C145 1.82, C147 1.85, C139 2.13, C128 2.49, C129 2.54, O109 2.18", "C130": "H135 1.08, H91 1.39, C129 1.45, C131 1.45"}, "bader_charges_e": {"O90": -1.48, "H91": 0.46, "Ru127": 1.02, "C130": -0.2}, "gap_eV": {"r²SCAN+rVV10": 3.15, "HSE06-D3(BJ)": 3.97}, "dipole_e_Å": -0.06}, {"state": "the products on the surface", "energy_eV": 0.65, "lengths_Å": {"H91–C130": 1.1, "Ru127–O90": 2.24, "O90–H91": 4.17, "Ru127–C128": 2.77, "Ru127–C129": 2.47, "Ru127–C130": 3.42, "Ru127–C131": 4.02, "Ru127–C132": 3.72}, "height_of_its_Ru_above_the_undisturbed_layer's_highest_heavy_atom_Å": -0.6, "bonded_neighbours_Å": {"O90": "Si72 1.56, Ru127 2.24", "H91": "C130 1.10", "Ru127": "C145 1.82, C147 1.83, C139 2.12, C129 2.47, O109 2.19, O90 2.24", "C130": "H91 1.10, H135 1.10, C131 1.49, C129 1.50"}, "bader_charges_e": {"O90": -1.53, "H91": 0.06, "Ru127": 1.08, "C130": 0.02}, "gap_eV": {"r²SCAN+rVV10": 3.11, "HSE06-D3(BJ)": 4.22}, "dipole_e_Å": 0.15}, {"state": "the surface without what leaves", "energy_eV": 0.89, "lengths_Å": {"Ru127–O90": 2.1}, "height_of_its_Ru_above_the_undisturbed_layer's_highest_heavy_atom_Å": -0.9, "bonded_neighbours_Å": {"O90": "Si72 1.57, Ru127 2.10", "Ru127": "C145 1.83, C147 1.84, C139 2.07, O90 2.10, O109 2.15"}, "bader_charges_e": {"O90": -1.5, "Ru127": 1.08}, "gap_eV": {"r²SCAN+rVV10": 3.32, "HSE06-D3(BJ)": 4.41}, "dipole_e_Å": -0.29}], "positions_Å": {"the reaction's top": "Si72 8.26 6.20 14.81; O90 8.10 5.00 15.85; H91 8.86 4.14 16.36; O109 6.17 3.66 17.96; Ru127 7.45 5.39 18.25; C128 9.17 3.97 19.35; C129 9.80 4.43 18.19; C130 9.70 3.40 17.18; C131 9.11 2.26 17.86; C132 8.77 2.61 19.13; H133 9.18 4.48 20.30; H134 10.37 5.34 18.08; H135 10.46 3.28 16.42; H136 8.91 1.30 17.41; H137 8.25 1.99 19.85; C138 7.09 6.30 21.24; C139 6.66 5.26 20.22; H140 6.63 6.10 22.21; H141 6.79 7.30 20.94; H142 8.17 6.31 21.39; H143 5.58 5.25 20.12; H144 6.96 4.25 20.53; C145 8.44 6.87 18.64; O146 9.08 7.78 18.91; C147 5.95 6.45 18.03; O148 5.02 7.12 18.10"}}, {"sort": "loss of its CO to the gas", "equation": "RuCpEt(CO)₂ → Ru(C₅H₅)Et(CO)* + CO"}, {"sort": "an attack at a lone pair of the inhibitor's O", "equation": "[C₂H₃O₂]* + RuCpEt(CO)₂ → [C₂H₃O₂]Ru(C₅H₅)Et(CO)* + CO", "outcome": "DFT converged a saddle. On the way in between the inhibitors, the potential found no hump that lay above both its own top of the reaction and a level 1.1 eV under the gas.", "doubts": ["Some of these results are doubtful; see the notes after them."], "values": [{"quantity": "energy of the saddle, from the layer and the gas apart", "eV": {"r²SCAN+rVV10": 1.76, "HSE06-D3(BJ)": 1.88, "optB88-vdW": 1.46, "rev-vdW-DF2": 1.81, "ωB97M-V": 1.68}, "agreement": "The slab's 5 methods with dispersion agree on the sign, and span 0.42 eV, or 24% of r²SCAN+rVV10's value."}, {"quantity": "barrier, from the bound precursor to the saddle", "eV": {"r²SCAN+rVV10": 2.49, "HSE06-D3(BJ)": 2.63, "optB88-vdW": 2.41, "rev-vdW-DF2": 2.47, "ωB97M-V": 2.47}, "agreement": "The slab's 5 methods with dispersion span 0.22 eV, or 9% of r²SCAN+rVV10's value."}, {"quantity": "reaction energy with all the products on the surface, from the layer and the gas apart", "eV": {"r²SCAN+rVV10": 1.07, "HSE06-D3(BJ)": 1.0, "optB88-vdW": 0.79, "rev-vdW-DF2": 1.14, "ωB97M-V": 0.63}, "agreement": "The slab's 5 methods with dispersion agree on the sign, and span 0.51 eV, or 48% of r²SCAN+rVV10's value."}, {"quantity": "reaction energy with its last product in the gas, from the layer and the gas apart", "eV": {"r²SCAN+rVV10": 1.28, "HSE06-D3(BJ)": 1.22, "optB88-vdW": 1.07, "rev-vdW-DF2": 1.33, "ωB97M-V": 0.85}, "agreement": "The slab's 5 methods with dispersion agree on the sign, and span 0.48 eV, or 38% of r²SCAN+rVV10's value."}], "states": [{"state": "the reaction's top", "energy_eV": 1.76, "lengths_Å": {"Ru127–O123": 2.18, "Ru127–C145": 2.37}, "height_of_its_Ru_above_the_undisturbed_layer's_highest_heavy_atom_Å": 0.7, "bonded_neighbours_Å": {"O123": "C121 1.23, Ru127 2.18", "Ru127": "C147 1.80, C139 2.11, C131 2.22, C132 2.27, C145 2.37, C128 2.51, O123 2.18", "C145": "O146 1.14, Ru127 2.37"}, "bader_charges_e": {"O123": -1.21, "Ru127": 0.91, "C145": 1.05}, "gap_eV": {"r²SCAN+rVV10": 2.09, "HSE06-D3(BJ)": 3.14}, "dipole_e_Å": -0.33}, {"state": "the products on the surface", "energy_eV": 1.07, "lengths_Å": {"Ru127–O123": 2.12, "Ru127–C145": 5.55}, "height_of_its_Ru_above_the_undisturbed_layer's_highest_heavy_atom_Å": 0.6, "bonded_neighbours_Å": {"O123": "C121 1.23, Ru127 2.12", "Ru127": "C147 1.82, C139 2.13, C131 2.17, C130 2.17, C132 2.27, C129 2.31, C128 2.32, O123 2.12", "C145": "O146 1.13"}, "bader_charges_e": {"O123": -1.21, "Ru127": 0.89, "C145": 1.22}, "gap_eV": {"r²SCAN+rVV10": 2.7, "HSE06-D3(BJ)": 3.72}, "dipole_e_Å": -0.25}, {"state": "the surface without what leaves", "energy_eV": 1.28, "lengths_Å": {"Ru127–O123": 2.13}, "height_of_its_Ru_above_the_undisturbed_layer's_highest_heavy_atom_Å": 0.6, "bonded_neighbours_Å": {"O123": "C121 1.23, Ru127 2.13", "Ru127": "C147 1.82, C139 2.13, C131 2.16, C130 2.17, C132 2.28, C129 2.31, C128 2.33, O123 2.13"}, "bader_charges_e": {"O123": -1.21, "Ru127": 0.89}, "gap_eV": {"r²SCAN+rVV10": 2.75, "HSE06-D3(BJ)": 3.68}, "dipole_e_Å": -0.28}], "notes_on_the_results": {"doubts": ["Its saddle wasn't followed down to the reactants and the products."]}}], "rates": {"celsius": [150, 250, 350], "gas_pressure_Pa": 10, "log10_collisions_with_a_site_per_second": [4.2, 4.2, 4.1], "the_whole_molecule": {"vibrations": "estimated", "entropy_of_adsorption_J_per_mol_K_at_250_C_and_1_bar": -191, "desorption": {"log10_prefactor_per_second_at_250_C": 17.9, "arrhenius_activation_energy_eV_at_250_C": {"r²SCAN+rVV10": 0.62, "rev-vdW-DF2": 0.54, "optB88-vdW": 0.84, "HSE06-D3(BJ)": 0.64, "ωB97M-V": 0.68}, "log10_rate_constant_per_second": {"r²SCAN+rVV10": [10.5, 12.0, 12.9], "rev-vdW-DF2": [11.5, 12.7, "at once"], "optB88-vdW": [7.9, 9.9, 11.1], "HSE06-D3(BJ)": [10.3, 11.8, 12.7], "ωB97M-V": [9.9, 11.4, 12.5], "spread": [3.6, 2.8, null]}}, "log10_share_of_sites_taken_if_it_did_not_react": {"r²SCAN+rVV10": [-6.3, -7.8, -8.8], "rev-vdW-DF2": [-7.3, -8.6, -9.4], "optB88-vdW": [-3.7, -5.7, -7.0], "HSE06-D3(BJ)": [-6.1, -7.6, -8.6], "ωB97M-V": [-5.6, -7.3, -8.3], "spread": [3.6, 2.9, 2.4]}}, "reactions": [{"equation": "O–H* + RuCpEt(CO)₂ → O–Ru(C₅H₅)(CO)₂* + C₂H₆", "vibrations": "estimated", "over_its_transition_state_from_the_bound_molecule": {"log10_prefactor_per_second_at_250_C": 12.7, "log10_rate_constant_per_second": {"r²SCAN+rVV10": [-24.8, -17.6, -12.7], "rev-vdW-DF2": [-25.4, -18.2, -13.2], "optB88-vdW": [-24.1, -17.1, -12.3], "HSE06-D3(BJ)": [-28.1, -20.3, -15.0], "ωB97M-V": [-27.0, -19.5, -14.3], "spread": [4.0, 3.2, 2.7]}}, "log10_rate_per_site_per_second_if_it_were_the_only_reaction": {"r²SCAN+rVV10": [-31.1, -25.4, -21.5], "rev-vdW-DF2": [-32.7, -26.7, -22.6], "optB88-vdW": [-27.8, -22.8, -19.3], "HSE06-D3(BJ)": [-34.2, -27.9, -23.6], "ωB97M-V": [-32.7, -26.7, -22.6], "spread": [6.4, 5.1, 4.3]}}, {"equation": "O–H* + RuCpEt(CO)₂ → O–RuEt(CO)₂* + CpH", "vibrations": "estimated", "over_its_transition_state_from_the_bound_molecule": {"log10_prefactor_per_second_at_250_C": 12.0, "arrhenius_activation_energy_eV_at_250_C": {"r²SCAN+rVV10": 2.31, "rev-vdW-DF2": 2.41, "optB88-vdW": 2.34, "HSE06-D3(BJ)": 2.57, "ωB97M-V": 2.6}, "log10_rate_constant_per_second": {"r²SCAN+rVV10": [-15.5, -10.2, -6.7], "rev-vdW-DF2": [-16.7, -11.2, -7.5], "optB88-vdW": [-15.8, -10.5, -6.9], "HSE06-D3(BJ)": [-18.6, -12.7, -8.7], "ωB97M-V": [-19.0, -13.0, -9.0], "spread": [3.5, 2.8, 2.3]}}, "log10_reverse_rate_constant_per_second": {"r²SCAN+rVV10": [1.2, 3.4, 4.8], "rev-vdW-DF2": [2.0, 4.0, 5.4], "optB88-vdW": [1.0, 3.2, 4.7], "HSE06-D3(BJ)": [2.2, 4.2, 5.5], "ωB97M-V": [-1.2, 1.4, 3.1], "spread": [3.4, 2.8, 2.4]}, "desorption_of_its_by_product": "at once", "log10_chance_that_a_colliding_molecule_reacts_before_it_leaves": {"r²SCAN+rVV10": [-26.0, -22.2, -19.6], "rev-vdW-DF2": [-28.2, -23.9, -21.0], "optB88-vdW": [-23.8, -20.4, -18.0], "HSE06-D3(BJ)": [-28.8, -24.5, -21.5], "ωB97M-V": [-28.8, -24.5, -21.5], "spread": [5.0, 4.1, 3.5]}, "log10_rate_per_site_per_second_if_it_were_the_only_reaction": {"r²SCAN+rVV10": [-21.8, -18.0, -15.4], "rev-vdW-DF2": [-24.0, -19.8, -16.9], "optB88-vdW": [-19.6, -16.2, -13.9], "HSE06-D3(BJ)": [-24.6, -20.3, -17.4], "ωB97M-V": [-24.6, -20.3, -17.3], "spread": [5.0, 4.1, 3.5]}}, {"equation": "RuCpEt(CO)₂ → Ru(C₅H₅)Et(CO)* + CO"}, {"equation": "[C₂H₃O₂]* + RuCpEt(CO)₂ → [C₂H₃O₂]Ru(C₅H₅)Et(CO)* + CO, where the inhibitor's group is in square brackets", "vibrations": "estimated", "over_its_transition_state_from_the_bound_molecule": {"log10_prefactor_per_second_at_250_C": 13.1, "log10_rate_constant_per_second": {"r²SCAN+rVV10": [-16.1, -10.6, -6.8], "rev-vdW-DF2": [-15.8, -10.3, -6.6], "optB88-vdW": [-15.1, -9.7, -6.1], "HSE06-D3(BJ)": [-17.8, -11.9, -7.9], "ωB97M-V": [-15.8, -10.3, -6.5], "spread": [2.7, 2.2, 1.8]}}, "log10_rate_per_site_per_second_if_it_were_the_only_reaction": {"r²SCAN+rVV10": [-22.5, -18.4, -15.5], "rev-vdW-DF2": [-23.1, -18.9, -16.0], "optB88-vdW": [-18.8, -15.4, -13.1], "HSE06-D3(BJ)": [-23.9, -19.5, -16.5], "ωB97M-V": [-21.5, -17.6, -14.9], "spread": [5.1, 4.1, 3.4]}}]}, "notes_on_the_results": {"doubts": ["D3's coefficients for Ru switch near these structures, by a step of about 0.11 eV for each such atom, so HSE06-D3(BJ)'s values are less sure."]}}, "on_the_layer_with_one_molecule_missing": {"doubts": ["Some of these results are doubtful; see the notes after them."], "the_layer_alone": {"room_above_the_roomiest_site_Å": 5.2, "gap_eV": {"r²SCAN+rVV10": 5.16, "HSE06-D3(BJ)": 6.57}, "band_edges_from_the_vacuum_eV": {"r²SCAN+rVV10": {"highest_filled": -7.01, "lowest_empty": -1.85}, "HSE06-D3(BJ)": {"highest_filled": -7.95, "lowest_empty": -1.38}}, "dipole_e_Å": -0.27}, "binding": {"value": {"quantity": "adsorption energy of the whole precursor, which is negative where it binds", "eV": {"r²SCAN+rVV10": -0.75, "HSE06-D3(BJ)": -0.74, "optB88-vdW": -0.91, "rev-vdW-DF2": -0.62, "ωB97M-V": -0.8}, "agreement": "The slab's 5 methods with dispersion agree on the sign, and span 0.29 eV, or 39% of r²SCAN+rVV10's value."}, "held_by": "no bond or hydrogen bond, going by distances", "shortest_distances_Å": {"its O to an inhibitor's C": 2.86}, "height_of_its_Ru_above_the_undisturbed_layer's_highest_heavy_atom_Å": -0.1, "bader_charge_of_the_bound_molecule_e": 0.0}, "reactions": [{"sort": "exchange of its Et with the face's O–H", "equation": "O–H* + RuCpEt(CO)₂ → O–Ru(C₅H₅)(CO)₂* + C₂H₆", "outcome": "DFT converged a saddle, which in the learned potential leads from the whole precursor to the products. On the way in between the inhibitors, the potential found no hump that lay above both its own top of the reaction and a level 1.1 eV under the gas.", "values": [{"quantity": "energy of the saddle, from the layer and the gas apart", "eV": {"r²SCAN+rVV10": 0.97, "HSE06-D3(BJ)": 0.93, "optB88-vdW": 0.6, "rev-vdW-DF2": 0.95, "ωB97M-V": 0.87}, "agreement": "The slab's 5 methods with dispersion agree on the sign, and span 0.37 eV, or 38% of r²SCAN+rVV10's value."}, {"quantity": "barrier, from the bound precursor to the saddle", "eV": {"r²SCAN+rVV10": 1.71, "HSE06-D3(BJ)": 1.67, "optB88-vdW": 1.52, "rev-vdW-DF2": 1.56, "ωB97M-V": 1.67}, "agreement": "The slab's 5 methods with dispersion span 0.19 eV, or 11% of r²SCAN+rVV10's value."}, {"quantity": "that top less the same reaction's on the clean face, each from its own reactants apart, in its own cell and at its own best site, which needn't be the same one", "eV": {"r²SCAN+rVV10": 0.85, "HSE06-D3(BJ)": 0.87, "optB88-vdW": 0.76, "rev-vdW-DF2": 0.8, "ωB97M-V": 0.81}, "agreement": "The slab's 5 methods with dispersion agree on the sign, and span 0.11 eV, or 13% of r²SCAN+rVV10's value."}, {"quantity": "reaction energy with all the products on the surface, from the layer and the gas apart", "eV": {"r²SCAN+rVV10": -0.69, "HSE06-D3(BJ)": -0.79, "optB88-vdW": -1.06, "rev-vdW-DF2": -0.64, "ωB97M-V": -0.88}, "agreement": "The slab's 5 methods with dispersion agree on the sign, and span 0.42 eV, or 61% of r²SCAN+rVV10's value."}, {"quantity": "reaction energy with its last product in the gas, from the layer and the gas apart", "eV": {"r²SCAN+rVV10": -0.39, "HSE06-D3(BJ)": -0.48, "optB88-vdW": -0.65, "rev-vdW-DF2": -0.37, "ωB97M-V": -0.53}, "agreement": "The slab's 5 methods with dispersion agree on the sign, and span 0.28 eV, or 72% of r²SCAN+rVV10's value."}], "states": [{"state": "the reaction's top", "energy_eV": 0.97, "lengths_Å": {"H91–C134": 1.29, "Ru122–O90": 3.15, "O90–H91": 1.43, "Ru122–C134": 2.42}, "height_of_its_Ru_above_the_undisturbed_layer's_highest_heavy_atom_Å": -0.7, "bonded_neighbours_Å": {"O90": "Si71 1.55", "H91": "C134 1.29", "Ru122": "8 C at 1.87 to 2.42", "C134": "H138 1.09, H139 1.10, H91 1.29, C133 1.52, Ru122 2.42"}, "bader_charges_e": {"O90": -1.56, "H91": 0.37, "Ru122": 0.91, "C134": -0.28}, "gap_eV": {"r²SCAN+rVV10": 3.32, "HSE06-D3(BJ)": 4.43}, "dipole_e_Å": -0.3}, {"state": "the products on the surface", "energy_eV": -0.69, "lengths_Å": {"H91–C134": 1.09, "Ru122–O90": 2.06, "O90–H91": 7.31, "Ru122–C134": 6.34}, "height_of_its_Ru_above_the_undisturbed_layer's_highest_heavy_atom_Å": -1.2, "bonded_neighbours_Å": {"O90": "Si71 1.55, Ru122 2.06", "H91": "C134 1.09", "Ru122": "C140 1.86, C142 1.86, C123 2.22, C124 2.24, C125 2.26, C127 2.29, C126 2.29, O90 2.06", "C134": "H138 1.09, H139 1.09, H91 1.09, C133 1.52"}, "bader_charges_e": {"O90": -1.51, "H91": -0.03, "Ru122": 1.07, "C134": 0.05}, "gap_eV": {"r²SCAN+rVV10": 3.12, "HSE06-D3(BJ)": 4.33}, "dipole_e_Å": -0.29}, {"state": "the surface without what leaves", "energy_eV": -0.39, "lengths_Å": {"Ru122–O90": 2.06}, "height_of_its_Ru_above_the_undisturbed_layer's_highest_heavy_atom_Å": -1.1, "bonded_neighbours_Å": {"O90": "Si71 1.55, Ru122 2.06", "Ru122": "C140 1.86, C142 1.87, C123 2.23, C124 2.26, C125 2.27, C127 2.27, C126 2.28, O90 2.06"}, "bader_charges_e": {"O90": -1.51, "Ru122": 1.07}, "gap_eV": {"r²SCAN+rVV10": 3.12, "HSE06-D3(BJ)": 4.32}, "dipole_e_Å": -0.24}]}, {"sort": "exchange of its C₅H₅ with the face's O–H", "equation": "O–H* + RuCpEt(CO)₂ → O–RuEt(CO)₂* + CpH", "outcome": "DFT converged a saddle, which in the learned potential leads from the whole precursor to the products. On the way in between the inhibitors, the potential found no hump that lay above both its own top of the reaction and a level 1.1 eV under the gas.", "values": [{"quantity": "energy of the saddle, from the layer and the gas apart", "eV": {"r²SCAN+rVV10": 0.79, "HSE06-D3(BJ)": 0.86, "optB88-vdW": 0.47, "rev-vdW-DF2": 0.88, "ωB97M-V": 1.14}, "agreement": "The slab's 5 methods with dispersion agree on the sign, and span 0.67 eV, or 85% of r²SCAN+rVV10's value."}, {"quantity": "barrier, from the bound precursor to the saddle", "eV": {"r²SCAN+rVV10": 1.54, "HSE06-D3(BJ)": 1.59, "optB88-vdW": 1.38, "rev-vdW-DF2": 1.49, "ωB97M-V": 1.93}, "agreement": "The slab's 5 methods with dispersion span 0.55 eV, or 36% of r²SCAN+rVV10's value."}, {"quantity": "that top less the same reaction's on the clean face, each from its own reactants apart, in its own cell and at its own best site, which needn't be the same one", "eV": {"r²SCAN+rVV10": 0.3, "HSE06-D3(BJ)": 0.38, "optB88-vdW": 0.34, "rev-vdW-DF2": 0.45, "ωB97M-V": 0.55}, "agreement": "The slab's 5 methods with dispersion agree on the sign, and span 0.25 eV, or 83% of r²SCAN+rVV10's value."}, {"quantity": "reaction energy with all the products on the surface, from the layer and the gas apart", "eV": {"r²SCAN+rVV10": 0.18, "HSE06-D3(BJ)": 0.21, "optB88-vdW": -0.2, "rev-vdW-DF2": 0.28, "ωB97M-V": 0.29}, "agreement": "The slab's 5 methods with dispersion disagree on the sign, and span 0.49 eV, or 272% of r²SCAN+rVV10's value."}, {"quantity": "reaction energy with its last product in the gas, from the layer and the gas apart", "eV": {"r²SCAN+rVV10": 1.06, "HSE06-D3(BJ)": 1.03, "optB88-vdW": 0.72, "rev-vdW-DF2": 1.05, "ωB97M-V": 1.25}, "agreement": "The slab's 5 methods with dispersion agree on the sign, and span 0.53 eV, or 50% of r²SCAN+rVV10's value."}], "notes": ["HSE06-D3(BJ)'s values are less sure, since the program warned of the reaction's top and the products on the surface (dispersion reference change)."], "states": [{"state": "the reaction's top", "energy_eV": 0.79, "lengths_Å": {"H91–C123": 1.46, "Ru122–O90": 2.2, "O90–H91": 1.18, "Ru122–C123": 3.22, "Ru122–C124": 2.5, "Ru122–C125": 2.73, "Ru122–C126": 3.53, "Ru122–C127": 3.78}, "height_of_its_Ru_above_the_undisturbed_layer's_highest_heavy_atom_Å": -1.4, "bonded_neighbours_Å": {"O90": "H91 1.18, Si71 1.61, Ru122 2.20", "H91": "O90 1.18", "Ru122": "C142 1.82, C140 1.83, C134 2.09, C124 2.50, O90 2.20, O111 2.35", "C123": "H128 1.09, C127 1.43, C124 1.44"}, "bader_charges_e": {"O90": -1.46, "H91": 0.48, "Ru122": 1.05, "C123": -0.21}, "gap_eV": {"r²SCAN+rVV10": 3.25, "HSE06-D3(BJ)": 4.09}, "dipole_e_Å": -0.42}, {"state": "the products on the surface", "energy_eV": 0.18, "lengths_Å": {"H91–C123": 1.1, "Ru122–O90": 2.07, "O90–H91": 2.41, "Ru122–C123": 3.4, "Ru122–C124": 2.55, "Ru122–C125": 2.69, "Ru122–C126": 3.54, "Ru122–C127": 3.88}, "height_of_its_Ru_above_the_undisturbed_layer's_highest_heavy_atom_Å": -1.4, "bonded_neighbours_Å": {"O90": "Si71 1.56, Ru122 2.07", "H91": "C123 1.10", "Ru122": "C140 1.82, C142 1.83, C134 2.08, O90 2.07, O111 2.35", "C123": "H91 1.10, H128 1.10, C124 1.49, C127 1.49"}, "bader_charges_e": {"O90": -1.53, "H91": 0.08, "Ru122": 1.11, "C123": 0.01}, "gap_eV": {"r²SCAN+rVV10": 3.56, "HSE06-D3(BJ)": 4.66}, "dipole_e_Å": 0.12}, {"state": "the surface without what leaves", "energy_eV": 1.06, "lengths_Å": {"Ru122–O90": 2.0}, "height_of_its_Ru_above_the_undisturbed_layer's_highest_heavy_atom_Å": -1.6, "bonded_neighbours_Å": {"O90": "Si71 1.58, Ru122 2.00", "Ru122": "C140 1.79, C142 1.84, C134 2.07, O90 2.00, O111 2.29"}, "bader_charges_e": {"O90": -1.49, "Ru122": 1.13}, "gap_eV": {"r²SCAN+rVV10": 3.08, "HSE06-D3(BJ)": 4.24}, "dipole_e_Å": -0.1}], "positions_Å": {"the reaction's top": "Si71 10.29 0.82 14.54; O90 11.12 1.02 15.90; H91 10.74 0.44 16.87; O111 11.67 3.91 17.61; Ru122 12.77 1.91 17.07; C123 10.37 0.10 18.23; C124 11.07 1.23 18.78; C125 12.19 0.75 19.48; C126 12.18 -0.67 19.42; C127 11.08 -1.06 18.69; H128 9.30 0.10 18.03; H129 10.68 2.24 18.81; H130 12.87 1.35 20.07; H131 12.94 -1.31 19.84; H132 10.82 -2.09 18.47; C133 14.98 -0.25 17.39; C134 13.67 0.05 16.70; H135 15.31 -1.27 17.18; H136 14.89 -0.15 18.48; H137 15.78 0.41 17.06; H138 12.89 -0.64 17.04; H139 13.76 -0.05 15.62; C140 13.77 2.58 15.70; O141 14.52 3.00 14.92; C142 14.11 2.47 18.15; O143 14.99 2.85 18.80"}}, {"sort": "loss of its CO to the gas", "equation": "RuCpEt(CO)₂ → Ru(C₅H₅)Et(CO)* + CO"}, {"sort": "an attack at a lone pair of the inhibitor's O", "equation": "[C₂H₃O₂]* + RuCpEt(CO)₂ → [C₂H₃O₂]Ru(C₅H₅)Et(CO)* + CO", "outcome": "DFT converged a saddle. On the way in between the inhibitors, the potential found no hump that lay above both its own top of the reaction and a level 1.1 eV under the gas.", "doubts": ["Some of these results are doubtful; see the notes after them."], "values": [{"quantity": "energy of the saddle, from the layer and the gas apart", "eV": {"r²SCAN+rVV10": 1.79, "HSE06-D3(BJ)": 1.95, "optB88-vdW": 1.44, "rev-vdW-DF2": 1.8, "ωB97M-V": 1.86}, "agreement": "The slab's 5 methods with dispersion agree on the sign, and span 0.51 eV, or 28% of r²SCAN+rVV10's value."}, {"quantity": "barrier, from the bound precursor to the saddle", "eV": {"r²SCAN+rVV10": 2.53, "HSE06-D3(BJ)": 2.69, "optB88-vdW": 2.35, "rev-vdW-DF2": 2.41, "ωB97M-V": 2.66}, "agreement": "The slab's 5 methods with dispersion span 0.34 eV, or 13% of r²SCAN+rVV10's value."}, {"quantity": "reaction energy with all the products on the surface, from the layer and the gas apart", "eV": {"r²SCAN+rVV10": 1.17, "HSE06-D3(BJ)": 1.05, "optB88-vdW": 0.81, "rev-vdW-DF2": 1.18, "ωB97M-V": 0.73}, "agreement": "The slab's 5 methods with dispersion agree on the sign, and span 0.45 eV, or 38% of r²SCAN+rVV10's value."}, {"quantity": "reaction energy with its last product in the gas, from the layer and the gas apart", "eV": {"r²SCAN+rVV10": 1.37, "HSE06-D3(BJ)": 1.28, "optB88-vdW": 1.11, "rev-vdW-DF2": 1.37, "ωB97M-V": 0.95}, "agreement": "The slab's 5 methods with dispersion agree on the sign, and span 0.42 eV, or 31% of r²SCAN+rVV10's value."}], "states": [{"state": "the reaction's top", "energy_eV": 1.79, "lengths_Å": {"Ru122–O97": 2.14, "Ru122–C140": 2.27}, "height_of_its_Ru_above_the_undisturbed_layer's_highest_heavy_atom_Å": 0.0, "bonded_neighbours_Å": {"O97": "C95 1.22, Ru122 2.14", "Ru122": "C142 1.80, C134 2.12, C126 2.23, C140 2.27, C127 2.29, C123 2.52, O97 2.14", "C140": "O141 1.15, Ru122 2.27"}, "bader_charges_e": {"O97": -1.2, "Ru122": 0.93, "C140": 0.97}, "gap_eV": {"r²SCAN+rVV10": 1.8, "HSE06-D3(BJ)": 2.69}, "dipole_e_Å": -0.59}, {"state": "the products on the surface", "energy_eV": 1.17, "lengths_Å": {"Ru122–O97": 2.11, "Ru122–C140": 5.55}, "height_of_its_Ru_above_the_undisturbed_layer's_highest_heavy_atom_Å": 0.2, "bonded_neighbours_Å": {"O97": "C95 1.22, Ru122 2.11", "Ru122": "C142 1.82, C134 2.14, C126 2.17, C125 2.20, C127 2.29, C124 2.30, C123 2.33, O97 2.11", "C140": "O141 1.13"}, "bader_charges_e": {"O97": -1.2, "Ru122": 0.86, "C140": 1.22}, "gap_eV": {"r²SCAN+rVV10": 2.28, "HSE06-D3(BJ)": 3.28}, "dipole_e_Å": -0.59}, {"state": "the surface without what leaves", "energy_eV": 1.37, "lengths_Å": {"Ru122–O97": 2.11}, "height_of_its_Ru_above_the_undisturbed_layer's_highest_heavy_atom_Å": 0.2, "bonded_neighbours_Å": {"O97": "C95 1.22, Ru122 2.11", "Ru122": "C142 1.82, C134 2.14, C126 2.18, C125 2.20, C127 2.28, C124 2.29, C123 2.33, O97 2.11"}, "bader_charges_e": {"O97": -1.21, "Ru122": 0.86}, "gap_eV": {"r²SCAN+rVV10": 2.25, "HSE06-D3(BJ)": 3.26}, "dipole_e_Å": -0.55}], "notes_on_the_results": {"doubts": ["Its saddle wasn't followed down to the reactants and the products."]}}], "rates": {"celsius": [150, 250, 350], "gas_pressure_Pa": 10, "log10_collisions_with_a_site_per_second": [4.2, 4.2, 4.1], "the_whole_molecule": {"vibrations": "estimated", "entropy_of_adsorption_J_per_mol_K_at_250_C_and_1_bar": -191, "desorption": {"log10_prefactor_per_second_at_250_C": 17.9, "arrhenius_activation_energy_eV_at_250_C": {"r²SCAN+rVV10": 0.63, "optB88-vdW": 0.8, "HSE06-D3(BJ)": 0.62, "ωB97M-V": 0.69}, "log10_rate_constant_per_second": {"r²SCAN+rVV10": [10.4, 11.8, 12.8], "rev-vdW-DF2": [11.9, "at once", "at once"], "optB88-vdW": [8.4, 10.2, 11.5], "HSE06-D3(BJ)": [10.5, 11.9, 12.9], "ωB97M-V": [9.7, 11.3, 12.4], "spread": [3.5, null, null]}}, "log10_share_of_sites_taken_if_it_did_not_react": {"r²SCAN+rVV10": [-6.2, -7.7, -8.7], "rev-vdW-DF2": [-7.7, -8.9, -9.7], "optB88-vdW": [-4.2, -6.1, -7.3], "HSE06-D3(BJ)": [-6.3, -7.8, -8.8], "ωB97M-V": [-5.5, -7.2, -8.2], "spread": [3.5, 2.8, 2.4]}}, "reactions": [{"equation": "O–H* + RuCpEt(CO)₂ → O–Ru(C₅H₅)(CO)₂* + C₂H₆", "vibrations": "calculated and estimated", "over_its_transition_state_from_the_bound_molecule": {"log10_prefactor_per_second_at_250_C": 12.9, "log10_rate_constant_per_second": {"r²SCAN+rVV10": [-6.1, -2.5, 0.0], "rev-vdW-DF2": [-4.4, -1.1, 1.2], "optB88-vdW": [-3.8, -0.6, 1.5], "HSE06-D3(BJ)": [-5.6, -2.1, 0.3], "ωB97M-V": [-5.7, -2.1, 0.3], "spread": [2.3, 1.9, 1.5]}}, "log10_rate_per_site_per_second_if_it_were_the_only_reaction": {"r²SCAN+rVV10": [-12.3, -10.2, -8.7], "rev-vdW-DF2": [-12.1, -10.0, -8.6], "optB88-vdW": [-8.0, -6.7, -5.8], "HSE06-D3(BJ)": [-11.9, -9.9, -8.5], "ωB97M-V": [-11.2, -9.3, -8.0], "spread": [4.3, 3.5, 2.9]}}, {"equation": "O–H* + RuCpEt(CO)₂ → O–RuEt(CO)₂* + CpH", "vibrations": "calculated and estimated", "over_its_transition_state_from_the_bound_molecule": {"log10_prefactor_per_second_at_250_C": 12.3, "arrhenius_activation_energy_eV_at_250_C": {"r²SCAN+rVV10": 1.4, "rev-vdW-DF2": 1.35, "optB88-vdW": 1.24, "HSE06-D3(BJ)": 1.45, "ωB97M-V": 1.79}, "log10_rate_constant_per_second": {"r²SCAN+rVV10": [-4.4, -1.2, 1.0], "rev-vdW-DF2": [-3.8, -0.8, 1.3], "optB88-vdW": [-2.5, 0.3, 2.2], "HSE06-D3(BJ)": [-5.0, -1.7, 0.5], "ωB97M-V": [-9.1, -5.0, -2.2], "spread": [6.6, 5.3, 4.4]}}, "log10_reverse_rate_constant_per_second": {"r²SCAN+rVV10": [6.1, 7.2, 8.0], "rev-vdW-DF2": [6.3, 7.4, 8.1], "optB88-vdW": [5.5, 6.7, 7.6], "HSE06-D3(BJ)": [5.8, 6.9, 7.7], "ωB97M-V": [3.3, 5.0, 6.1], "spread": [3.0, 2.4, 2.0]}, "desorption_of_its_by_product": {"log10_prefactor_per_second_at_250_C": 16.5, "arrhenius_activation_energy_eV_at_250_C": {"r²SCAN+rVV10": 0.76, "rev-vdW-DF2": 0.65, "optB88-vdW": 0.79, "HSE06-D3(BJ)": 0.69, "ωB97M-V": 0.84}, "log10_rate_constant_per_second": {"r²SCAN+rVV10": [7.5, 9.3, 10.4], "rev-vdW-DF2": [8.7, 10.3, 11.3], "optB88-vdW": [7.1, 8.9, 10.1], "HSE06-D3(BJ)": [8.3, 9.9, 10.9], "ωB97M-V": [6.5, 8.4, 9.7], "spread": [2.2, 1.9, 1.6]}}, "log10_chance_that_a_colliding_molecule_reacts_before_it_leaves": {"r²SCAN+rVV10": [-14.8, -13.0, -11.8], "rev-vdW-DF2": [-15.8, -13.9, -12.5], "optB88-vdW": [-10.9, -9.9, -9.2], "HSE06-D3(BJ)": [-15.5, -13.6, -12.3], "ωB97M-V": [-18.8, -16.3, -14.6], "spread": [7.9, 6.4, 5.4]}, "log10_rate_per_site_per_second_if_it_were_the_only_reaction": {"r²SCAN+rVV10": [-10.6, -8.9, -7.7], "rev-vdW-DF2": [-11.6, -9.7, -8.4], "optB88-vdW": [-6.7, -5.7, -5.1], "HSE06-D3(BJ)": [-11.3, -9.5, -8.2], "ωB97M-V": [-14.6, -12.2, -10.5], "spread": [7.9, 6.5, 5.4]}}, {"equation": "RuCpEt(CO)₂ → Ru(C₅H₅)Et(CO)* + CO"}, {"equation": "[C₂H₃O₂]* + RuCpEt(CO)₂ → [C₂H₃O₂]Ru(C₅H₅)Et(CO)* + CO, where the inhibitor's group is in square brackets", "vibrations": "estimated", "over_its_transition_state_from_the_bound_molecule": {"log10_prefactor_per_second_at_250_C": 12.8, "log10_rate_constant_per_second": {"r²SCAN+rVV10": [-17.0, -11.3, -7.4], "rev-vdW-DF2": [-15.5, -10.1, -6.5], "optB88-vdW": [-14.8, -9.5, -5.9], "HSE06-D3(BJ)": [-18.8, -12.8, -8.7], "ωB97M-V": [-18.5, -12.5, -8.4], "spread": [4.0, 3.3, 2.8]}}, "log10_rate_per_site_per_second_if_it_were_the_only_reaction": {"r²SCAN+rVV10": [-23.2, -19.0, -16.1], "rev-vdW-DF2": [-23.3, -19.1, -16.2], "optB88-vdW": [-19.0, -15.6, -13.3], "HSE06-D3(BJ)": [-25.1, -20.5, -17.4], "ωB97M-V": [-24.0, -19.7, -16.7], "spread": [6.1, 4.9, 4.1]}}]}, "notes_on_the_results": {"doubts": ["D3's coefficients for Ru switch near these structures, by a step of about 0.10 eV for each such atom, so HSE06-D3(BJ)'s values are less sure."]}}, "run_times": ["annealing of the layer with the learned potential PET-MAD and D3(BJ), 2 runs (121 to 126 atoms): 353 to 488 s each on 16 vCPUs (AMD EPYC).", "search for the precursor's poses on the layer with the learned potential PET-MAD and D3(BJ), 2 runs (143 to 148 atoms): 966 to 1,016 s each on 16 vCPUs (AMD EPYC).", "search for the precursor's reaction in the layer with the learned potential PET-MAD and D3(BJ), 8 runs (143 to 148 atoms): 1,704 to 4,022 s each on 16 vCPUs (AMD EPYC, Intel Xeon).", "r²SCAN+rVV10 relaxation of a molecule in the DFT code, with the learned potential PET-MAD choosing the steps, 4 runs (2 to 22 atoms): 14 to 73 s each on 8 vCPUs (AMD EPYC).", "r²SCAN+rVV10 single point of a molecule in the DFT code, with a search for lower electronic states, 4 runs (2 to 22 atoms): 18 to 77 s each on 8 vCPUs (AMD EPYC).", "r²SCAN+rVV10 relaxation, with the learned potential PET-MAD choosing the steps, 35 runs (121 to 148 atoms): 30 to 365 s each on 16 vCPUs (AMD EPYC, Intel Xeon).", "anneals by molecular dynamics, and relaxations with a learned potential, and not DFT, 10 runs (143 to 148 atoms): 128 to 187 s each on one shared H100.", "r²SCAN+rVV10 single point, with a search for lower electronic states, 29 runs (121 to 148 atoms): 74 to 400 s each on 16 vCPUs (AMD EPYC, Intel Xeon).", "r²SCAN+rVV10 search for a saddle in the DFT code, with the learned potential PET-MAD choosing the steps, 16 runs (143 to 148 atoms): 159 to 1,378 s each on 16 vCPUs (AMD EPYC, Intel Xeon).", "rev-vdW-DF2 single point, with a search for lower electronic states, 3 runs (121 to 140 atoms): 36 to 57 s each on 16 vCPUs (AMD EPYC).", "optB88-vdW single point, with a search for lower electronic states, 3 runs (121 to 140 atoms): 45 to 68 s each on 16 vCPUs (AMD EPYC).", "HSE06-D3(BJ) single point, with a search for lower electronic states, 2 runs (121 to 126 atoms): 17 to 22 s each on one H100.", "ωB97M-V single point, with a search for lower electronic states (126 atoms): 32 s on one H200.", "rev-vdW-DF2 single point of a molecule in the DFT code, with a search for lower electronic states, 4 runs (2 to 22 atoms): 12 to 69 s each on 8 vCPUs (AMD EPYC).", "optB88-vdW single point of a molecule in the DFT code, with a search for lower electronic states, 4 runs (2 to 22 atoms): 10 to 156 s each on 8 vCPUs (AMD EPYC, Intel Xeon).", "HSE06-D3(BJ) single point of a molecule in the DFT code, with a search for lower electronic states (22 atoms): 9 s on one H200.", "ωB97M-V single point of a molecule in the DFT code, with a search for lower electronic states (22 atoms): 16 s on one H200.", "HSE06-D3(BJ) single point of a molecule in the DFT code, with a search for lower electronic states, 3 runs (2 to 11 atoms): 11 to 26 s each on 8 vCPUs (AMD EPYC).", "ωB97M-V single point of a molecule in the DFT code, with a search for lower electronic states, 3 runs (2 to 11 atoms): 28 to 82 s each on 8 vCPUs (AMD EPYC, Intel Xeon).", "rev-vdW-DF2 single points on 13 structures in the DFT code, with a search for lower electronic states, 2 runs (143 to 148 atoms): 1,460 to 1,671 s each on 16 vCPUs (Intel Xeon).", "optB88-vdW single points on 13 structures in the DFT code, with a search for lower electronic states, 2 runs (143 to 148 atoms): 710 to 1,277 s each on 16 vCPUs (AMD EPYC, Intel Xeon).", "HSE06-D3(BJ) single points on 13 structures in the DFT code, with a search for lower electronic states, 2 runs (143 to 148 atoms): 2,775 to 3,442 s each on 16 vCPUs (AMD EPYC).", "a run of the DFT code that needed more memory (146 atoms): 30,421 s on 16 vCPUs (Intel Xeon).", "ωB97M-V single points on 13 structures in the DFT code, with a search for lower electronic states (148 atoms): 17,245 s on 32 vCPUs (Intel Xeon).", "ωB97M-V single point, with a search for lower electronic states (121 atoms): 36 s on one H100.", "ωB97M-V single points on 13 structures in the DFT code, with a search for lower electronic states (143 atoms): 34,615 s on 16 vCPUs (Intel Xeon).", "r²SCAN+rVV10 force constants by finite differences in the DFT code, 5 runs (121 to 143 atoms): 156 to 2,709 s each on 16 vCPUs (AMD EPYC, Intel Xeon).", "r²SCAN+rVV10 force constants by finite differences in the DFT code (22 atoms): 1,392 s on 8 vCPUs (Intel Xeon).", "HSE06-D3(BJ) single point, with a search for lower electronic states (140 atoms): 246 s on 16 vCPUs (AMD EPYC).", "ωB97M-V single point, with a search for lower electronic states (140 atoms): 927 s on 16 vCPUs (AMD EPYC)."]}